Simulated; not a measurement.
{"formula": "KReO4", "space_group": "I4_1/a", "property": "relaxed structure and formation energy", "method": {"name": "r²SCAN", "program": "our DFT code", "known_error": "On oxides and halides in our tests, it missed measured formation enthalpies by 0.07 eV per atom and volumes by 1% on average. Its competing phases and elements may have used one too. Put on one zero, their energies agreed within 0.13 meV per atom in nine of ten, but about one magnetic run in fifty ended in another state."}, "notes": ["A learned potential took the relaxation's first steps, and DFT finished it. No distortion of lower symmetry was looked for, except any that an order of spins or orbitals brings, so the crystal may be unstable against one.", "The values with spin–orbit coupling rest on a further run, with no atom moved. All the others leave it out. In our tests on six compounds, our DFT code and VASP differed by 0.01 eV per atom on average in the coupling's effect on the formation energy.", "The hull is built from a list of measured and predicted phases of these elements, in the same method. Most of those were relaxed by a learned potential and then loosely by DFT, which in a few left the potential's cell as it was.", "In our tests the cohesive energies of 22 transition metals missed by 0.4 eV per atom on average, and a compound carries its elements' errors in proportion.", "The formation energy is relative to bcc K, hcp Re and O₂ molecules.", "The gap in r²SCAN is typically 20 to 30% too narrow, by our tests."], "values": {"formation_energy_eV_per_atom": -2.054, "energy_above_hull_meV_per_atom": 0, "cohesive_energy_eV_per_atom": 5.35, "band_gap_eV": 4.59, "gap_is_direct": true, "least_direct_gap_eV": 4.59, "density_g_per_cm3": 4.73, "volume_Å3_per_atom": 16.91, "magnetic_order": "none", "formation_energy_with_spin_orbit_eV_per_atom": -2.043, "band_gap_with_spin_orbit_eV": 4.55, "least_direct_gap_with_spin_orbit_eV": 4.55, "dimensions_of_bonding": 3, "is_polar": false, "nearest_neighbours_Å": {"Re–O": 1.73, "K–O": 2.77}, "neighbours": {"K": "8 O (4 at 2.77 and 4 at 2.86 Å) [KO₈ triangular dodecahedron]", "Re": "4 O at 1.73 Å [ReO₄ tetrahedron]", "O": "1 Re at 1.73 Å and 2 K at 2.77 and 2.86 Å"}, "lowest_mixture_of_other_formulas": [{"formula": "K3Re2O8", "space_group": "P2_1/m", "share_of_atoms": 0.722, "formation_energy_eV_per_atom": -1.984, "structure_is_by_analogy": true}, {"formula": "Re2O7", "space_group": "P2_12_12_1", "share_of_atoms": 0.25, "formation_energy_eV_per_atom": -1.64, "structure_is_from": "the Materials Project"}, {"formula": "O2", "space_group": "C2/m", "share_of_atoms": 0.028, "formation_energy_eV_per_atom": -0.028, "structure_is_from": "the Materials Project"}], "energy_above_that_mixture_meV_per_atom": -211}, "measured": ["Measured at an unlisted temperature: a = 5.660 Å and c = 12.677 Å (Lock and Turner, Acta Crystallographica B 31, 1764, 1975; COD 2106705). The relaxed volume is 0.1% smaller. In the measured cell, the relaxed fractional coordinates put every atom within 0.05 Å of its measured place.", "The calculation began from the structure of COD 2001935 (doi:10.1107/S0108270192003706).", "Measured: density 4.68 g/cm³ (tetragonal).", "Measured: formation enthalpy -1097 kJ/mol (298 K).", "Measured: formation enthalpy -1097 kJ/mol, or -1.8949 eV/atom (298 K).", "Measured: formation enthalpy -1097 kJ/mol, or -1.895 eV/atom (evaluated thermochemical data).", "Measured: volume 16.92 Å³/atom (diffraction)."], "structure": {"origin_choice": 2, "cell": {"a": 5.697, "c": 12.506}, "sites": [["K", "4a", 0, 0.25, 0.125], ["Re", "4b", 0, 0.25, 0.625], ["O", "16f", 0.1243, 0.0334, 0.7038]], "relaxed_in": "r²SCAN", "before_relaxation": {"source": "a measured one from the Crystallography Open Database", "space_group": "I4_1", "cell": {"a": 5.661, "c": 12.611}, "sites": [["K", "4a", 0, 0, 0], ["Re", "4a", 0, 0, 0.49], ["O", "8b", 0.1212, 0.2217, 0.412], ["O", "8b", 0.1212, 0.7217, 0.818]]}}, "notes_on_the_results": {"notes": ["The crystal's relaxation began in space group I4_1 with 12 atoms in the primitive cell, and ended within 0.03 Å of the higher symmetry of space group I4_1/a.", "An estimate puts this formula's other structure higher. It rests on a stored DFT result in our DFT code's r²SCAN+rVV10, shifted by a fit to the scale of our DFT code's r²SCAN. Only the shift depends on a structure that a learned potential relaxed. The nearest is in space group Pnma, and is estimated to lie about 40 meV per atom higher.", "The relaxed crystal is itself among the listed phases, one from the Materials Project, and the Materials Project or the COD lists a sample in its space group.", "No moments survive from a start with parallel spins.", "The band gap is direct, at Γ."]}, "run_times": {"relaxation_and_ground_state": ["Our DFT code, r²SCAN single point, 3 runs (12 atoms): from 7 s (32 k-points) to 10 s (200 k-points) on 4 vCPUs (AMD EPYC), summing to 26 s.", "Our DFT code, r²SCAN relaxation (12 atoms, 4×4×4 k-mesh, 7 steps): 15 s on 4 vCPUs (AMD EPYC).", "Our DFT code, r²SCAN single point with band energies, 2 runs (12 atoms, 4×4×4 k-mesh): 8 s (bands at 3 k-points) and 12 s (bands at 44 k-points) on 4 vCPUs (AMD EPYC).", "Our DFT code, r²SCAN+SOC single point with band energies (12 atoms, 32 k-points, bands at 9 k-points): 9 s on 16 vCPUs (AMD EPYC).", "Together these used 6.5 vCPU-minutes."]}}